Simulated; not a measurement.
{"formula": "Sc4C2F3", "space_group": "P-3m1", "property": "electric field gradients and quadrupole couplings", "method": {"name": "r²SCAN+rVV10", "program": "dft", "known_error": "In our tests on 74 crystals, 83 quadrupole couplings of various elements lay typically 10% from the measured ones, and within 25% four times in five, though small ones can be far off."}, "notes": ["The gradients are for atoms at rest. Vzz is the tensor's principal value of largest size. A coupling is the size of eQVzz/h, for the isotope's tabulated quadrupole moment Q (Stone, IAEA, INDC(NDS)-0833, 2021). A site's number counts its element's sites in the structure's order."], "caution": "Some of these results are doubtful; see the notes after them.", "structure": {"cell": {"a": 3.278, "c": 12.459}, "sites": [["Sc", "2c", 0, 0, 0.3203], ["Sc", "2d", "1/3", "2/3", 0.1247], ["C", "2d", "1/3", "2/3", 0.7844], ["F", "1a", 0, 0, 0], ["F", "2d", "1/3", "2/3", 0.4105]], "relaxed_in": "r²SCAN+rVV10", "starting_structure": "a calculated one from the Alexandria database"}, "values": {"sites": {"Sc1": {"Vzz_1e21_V_per_m2": 1.76, "asymmetry": 0.0, "Vzz_axis": "along c", "isotope": "45Sc", "quadrupole_coupling_size_MHz": 9.35, "highest_NQR_line_MHz": 2.0}, "Sc2": {"Vzz_1e21_V_per_m2": 4.2, "asymmetry": 0.0, "Vzz_axis": "along c", "isotope": "45Sc", "quadrupole_coupling_size_MHz": 22.3, "highest_NQR_line_MHz": 4.79}, "C": {"Vzz_1e21_V_per_m2": 0.4, "asymmetry": 0.0}, "F1": {"Vzz_1e21_V_per_m2": -1.39, "asymmetry": 0.0}, "F2": {"Vzz_1e21_V_per_m2": -2.3, "asymmetry": 0.0}}}, "ground_state": {"method": "r²SCAN+rVV10", "program": "dft", "energy_above_hull_meV_per_atom": 49, "magnetic_order": "none"}, "notes_on_the_results": {"notes": ["At C, F1 and F2, a coarser mesh of k-points may change the gradient by up to a quarter, or by 0.04 × 10²¹ V/m² where it is small."]}, "run_times": {"this_property": ["r²SCAN+rVV10 single point with electric field gradients, 2 runs (9 atoms): 6 s (1,805 k-points) and 13 s (4,375 k-points) on 16 vCPUs (AMD EPYC)."]}}